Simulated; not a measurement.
{"formula": "Sc4Nb2Ga3C3", "space_group": "C2/c", "property": "relaxed structure and formation energy", "method": {"name": "r²SCAN", "program": "dft", "known_error": "On alloys and other crystals with few anions or none in our tests, it missed measured formation enthalpies by 0.05 eV per atom and volumes by 1.5% on average. Its competing phases and elements may have used any of our builds. Put on one zero, their energies agreed within 0.13 meV per atom in nine of ten, but about one magnetic run in fifty ended in another state."}, "notes": ["A learned potential took the relaxation's first steps, and DFT finished it. No distortion of lower symmetry was looked for, except any that an order of spins or orbitals brings, so the crystal may be unstable against one.", "The hull is built from a list of measured and predicted phases of these elements, in the same method. Most of those were relaxed by a learned potential and then loosely by DFT, which in a few left the potential's cell as it was.", "In our tests the cohesive energies of 22 transition metals missed by 0.4 eV per atom on average, and a compound carries its elements' errors in proportion.", "The states at the Fermi level are averaged over about 0.1 eV.", "A label such as Sc1 counts that element's sites, in the structure's order.", "Our list of phases has no other structure of this formula, so none was compared."], "values": {"formation_energy_eV_per_atom": -0.709, "energy_above_hull_meV_per_atom": 28, "cohesive_energy_eV_per_atom": 5.74, "band_gap_eV": 0.0, "states_at_fermi_level_per_eV_per_atom": 0.37, "unenhanced_sommerfeld_coefficient_mJ_per_K2_per_mol_of_atoms": 0.88, "density_g_per_cm3": 5.29, "volume_Å3_per_atom": 15.99, "magnetic_order": "none", "dimensions_of_bonding": 3, "is_polar": false, "nearest_neighbours_Å": {"Nb–C": 2.13, "Sc–C": 2.31, "Ga–Ga": 2.7}, "neighbours": {"Sc1 and Sc2": "3 C at 2.31 to 2.32 Å, 3 Ga at 2.96 to 3.02 Å, 4 Nb at 3.06 to 3.35 Å and 5 Sc at 3.19 to 3.35 Å", "Nb": "3 C (2 at 2.13 and 1 at 2.14 Å), 3 Ga (2 at 2.84 and 1 at 2.86 Å), 1 Nb at 2.93 Å and 8 Sc at 3.06 to 3.35 Å", "Ga1 and Ga2": "2 Ga at 2.70 Å, 2 Nb at 2.84 to 2.86 Å and 4 Sc at 2.96 to 3.02 Å", "C1": "2 Nb at 2.13 Å and 4 Sc at 2.32 Å [CNb₂Sc₄ octahedron, angles 87 to 93°]", "C2": "2 Nb at 2.13 and 2.14 Å and 4 Sc (3 at 2.31 and 1 at 2.32 Å) [CNb₂Sc₄ octahedron, angles 87 to 98°]"}, "lowest_mixture_of_other_formulas": [{"formula": "Sc2Nb4C5", "space_group": "P-1", "share_of_atoms": 0.458, "formation_energy_eV_per_atom": -0.774, "structure_is_from": "our own calculations"}, {"formula": "Sc3Ga5", "space_group": "Pnma", "share_of_atoms": 0.333, "formation_energy_eV_per_atom": -0.655, "structure_is_from": "the Materials Project"}, {"formula": "Sc3GaC", "space_group": "Pm-3m", "share_of_atoms": 0.208, "formation_energy_eV_per_atom": -0.786, "structure_is_from": "the Materials Project"}], "energy_above_that_mixture_meV_per_atom": 28}, "structure": {"cell": {"a": 9.803, "b": 5.656, "c": 14.251, "beta": 103.76}, "sites": [["Sc", "8f", 0.1152, 0.0757, 0.0946], ["Sc", "8f", 0.2139, 0.0889, 0.4055], ["Nb", "8f", 0.0606, 0.4127, 0.922], ["Ga", "4e", 0, 0.8603, 0.25], ["Ga", "8f", 0.1374, 0.4467, 0.2485], ["C", "4c", 0.25, 0.25, 0], ["C", "8f", 0.0793, 0.262, 0.5]], "relaxed_in": "r²SCAN", "before_relaxation": {"source": "a calculated one from the Open Quantum Materials Database", "space_group": "C2/c", "cell": {"a": 9.794, "b": 5.661, "c": 14.365, "beta": 103.58}, "sites": [["Sc", "8f", 0.1148, 0.0759, 0.0934], ["Sc", "8f", 0.2145, 0.0879, 0.4066], ["Nb", "8f", 0.0603, 0.4134, 0.9218], ["Ga", "4e", 0, 0.8625, 0.25], ["Ga", "8f", 0.1404, 0.4407, 0.2486], ["C", "4c", 0.25, 0.25, 0], ["C", "8f", 0.0799, 0.2601, 0.5]]}}, "notes_on_the_results": {"notes": ["Through its 3 C, each Sc shares edges with 2 Sc and 1 Nb, and corners with 5 Sc (Sc–C–Sc 88 to 180°) and 4 Nb. Through its 3 C, Nb shares edges with 2 Sc and 1 Nb, and corners with 8 Sc and 1 Nb (Nb–C–Nb 180°). That count leaves out Ga.", "The formation energy is relative to hcp Sc (ferromagnetic in r²SCAN, unlike the real metal; the moments lower that metal by about 40 meV per Sc atom), bcc Nb, α-Ga and graphite.", "No lower state came from starting with parallel or opposed spins."]}, "run_times": {"relaxation_and_ground_state": ["The learned potential PET-MAD, first guess at the structure, which DFT may not use (24 atoms): 14 s on 4 vCPUs (AMD EPYC).", "r²SCAN single point (24 atoms, 24 k-points, spin-polarised): 31 s on 4 vCPUs (AMD EPYC).", "r²SCAN single point, 10 runs: from 11 s (24 atoms, 100 k-points, light settings) to 45 s (48 atoms, 50 k-points, spin-polarised, light settings) on 16 vCPUs (AMD EPYC), summing to 4.5 min.", "r²SCAN relaxation (24 atoms, 120 k-points, 5 steps): 25 s on 16 vCPUs (AMD EPYC).", "r²SCAN single point with band energies (24 atoms, 120 k-points, bands at 164 k-points): 42 s on 16 vCPUs (AMD EPYC).", "Together these used 92 vCPU-minutes."]}}